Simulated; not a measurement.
{"formula": "SrAl2SnSi", "space_group": "P3m1", "property": "relaxed structure and formation energy", "method": {"name": "r²SCAN", "program": "dft", "known_error": "On alloys and other crystals with few anions or none in our tests, it missed measured formation enthalpies by 0.05 eV per atom and volumes by 1.5% on average. Its competing phases and elements may have used any of our builds. Put on one zero, their energies agreed within 0.13 meV per atom in nine of ten, but about one magnetic run in fifty ended in another state."}, "notes": ["A learned potential took the relaxation's first steps, and DFT finished it. No distortion of lower symmetry was looked for, except any that an order of spins or orbitals brings, so the crystal may be unstable against one.", "The values with spin–orbit coupling rest on a further run, with no atom moved. All the others leave it out.", "The hull is built from a list of measured and predicted phases of these elements, in the same method. Most of those were relaxed by a learned potential and then loosely by DFT, which in a few left the potential's cell as it was.", "The states at the Fermi level are averaged over about 0.1 eV.", "A label such as Al1 counts that element's sites, in the structure's order.", "The formation energy is relative to fcc Sr (ferromagnetic in r²SCAN, unlike the real metal; the moments lower that metal by about 8 meV per Sr atom), fcc Al, grey Sn and diamond Si.", "Our list of phases has no other structure of this formula, so none was compared.", "r²SCAN puts grey tin, the reference for Sn, about 0.1 eV per atom too far below white tin, the metal (against the real difference in Mehl et al., arXiv:2010.07168). So a metal's formation energy can be about 0.1 eV too high for each Sn atom, as our fit to measured intermetallics also finds, with a wide scatter. That changes its energy above the hull only where elemental Sn is a competing phase."], "values": {"formation_energy_eV_per_atom": -0.306, "energy_above_hull_meV_per_atom": 54, "cohesive_energy_eV_per_atom": 3.69, "band_gap_eV": 0.0, "states_at_fermi_level_per_eV_per_atom": 0.16, "unenhanced_sommerfeld_coefficient_mJ_per_K2_per_mol_of_atoms": 0.37, "density_g_per_cm3": 3.79, "volume_Å3_per_atom": 25.27, "magnetic_order": "none", "formation_energy_with_spin_orbit_eV_per_atom": -0.307, "band_gap_with_spin_orbit_eV": 0.0, "states_at_fermi_level_with_spin_orbit_per_eV_per_atom": 0.16, "dimensions_of_bonding": 3, "is_polar": true, "nearest_neighbours_Å": {"Al–Si": 2.56, "Al–Sn": 2.69, "Sr–Si": 3.22}, "neighbours": {"Sr": "3 Si at 3.22 Å, 3 Sn at 3.33 Å and 3 Al at 3.68 Å", "Al1": "3 Si at 2.61 Å, 1 Sn at 2.82 Å, 3 Al at 3.14 Å and 3 Sr at 3.68 Å", "Al2": "1 Si at 2.56 Å, 3 Sn at 2.69 Å and 3 Al at 3.14 Å", "Sn": "4 Al (3 at 2.69 and 1 at 2.82 Å) and 3 Sr at 3.33 Å", "Si": "4 Al (1 at 2.56 and 3 at 2.61 Å) and 3 Sr at 3.22 Å"}, "lowest_mixture_of_other_formulas": [{"formula": "SrAl2Si2", "space_group": "P-3m1", "share_of_atoms": 0.5, "formation_energy_eV_per_atom": -0.357, "structure_is_from": "the Materials Project"}, {"formula": "SrSn2", "space_group": "P6_3mc", "share_of_atoms": 0.3, "formation_energy_eV_per_atom": -0.604, "structure_is_by_analogy": true}, {"formula": "Al", "share_of_atoms": 0.2}], "energy_above_that_mixture_meV_per_atom": 54}, "structure": {"cell": {"a": 4.355, "c": 7.693}, "sites": [["Sr", "1a", 0, 0, 0], ["Al", "1b", "1/3", "2/3", 0.3499], ["Al", "1c", "2/3", "1/3", 0.5937], ["Sn", "1b", "1/3", "2/3", 0.7167], ["Si", "1c", "2/3", "1/3", 0.2612]], "relaxed_in": "r²SCAN", "before_relaxation": {"source": "a calculated one from the Open Quantum Materials Database", "space_group": "P3m1", "cell": {"a": 4.369, "c": 7.692}, "sites": [["Sr", "1a", 0, 0, 0], ["Al", "1b", "1/3", "2/3", 0.3446], ["Al", "1c", "2/3", "1/3", 0.5903], ["Sn", "1b", "1/3", "2/3", 0.716], ["Si", "1c", "2/3", "1/3", 0.2561]]}}, "notes_on_the_results": {"notes": ["No moments survive from a start with parallel spins.", "It has no gap, as the valence and conduction bands overlap, by at least 0.60 eV.", "With spin–orbit coupling it has no gap, as the valence and conduction bands overlap by at least 0.62 eV. Without it there is none, as they overlap by at least 0.60 eV. The two overlaps come from different k-points, so a change in them needn't all be the coupling's."]}, "run_times": {"relaxation_and_ground_state": ["The learned potential PET-MAD, first guess at the structure, which DFT may not use (5 atoms): 12 s on 4 vCPUs (Intel Xeon).", "r²SCAN single point, 4 runs (5 atoms): from 6 s (81 k-points, spin-polarised) to 17 s (972 k-points) on 4 vCPUs (Intel Xeon), summing to 46 s.", "r²SCAN relaxation (5 atoms, 375 k-points, 5 steps): 16 s on 4 vCPUs (Intel Xeon).", "r²SCAN single point with band energies, 3 runs (5 atoms, 405 k-points): from 11 s (bands at 15 k-points) to 17 s (bands at 202 k-points) on 4 vCPUs (Intel Xeon), summing to 40 s.", "r²SCAN single point with band energies (5 atoms, 405 k-points, bands at 687 k-points): 13 s on 16 vCPUs (Intel Xeon).", "r²SCAN single point with density of states (5 atoms, 196 k-points, 1,568-point k-mesh for the density of states): 15 s on 4 vCPUs (Intel Xeon).", "r²SCAN+SOC single point with density of states (5 atoms, 196 k-points, 1,568-point k-mesh for the density of states): 7 s on 16 vCPUs (Intel Xeon).", "r²SCAN+SOC single point with band energies (5 atoms, 196 k-points, bands at 10 k-points): 19 s on 4 vCPUs (Intel Xeon).", "Together these used 15 vCPU-minutes."]}}